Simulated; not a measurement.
{"formula": "ThRuGa2", "space_group": "P2_1/m", "property": "electric field gradients and quadrupole couplings", "method": {"name": "r²SCAN", "program": "dft", "known_error": "In our tests on 74 crystals, 83 quadrupole couplings of various elements lay typically 10% from the measured ones, and within 25% four times in five, though small ones can be far off."}, "notes": ["The gradients are for atoms at rest. Vzz is the tensor's principal value of largest size. A coupling is the size of eQVzz/h, for the isotope's tabulated quadrupole moment Q (Stone, IAEA, INDC(NDS)-0833, 2021).", "Spin–orbit coupling is left out, which can move the gradients at and beside Th. In our tests it moved some heavy elements' by next to nothing, and Bi's in Bi₂Se₃ by over half.", "We haven't compared a gradient at Th with measurement, so the known error doesn't cover it."], "caution": "Some of these results are doubtful; see the notes after them.", "values": {"sites": {"Th": {"Vzz_1e21_V_per_m2": 18.2, "asymmetry": 0.24, "isotope": "229Th", "quadrupole_coupling_size_MHz": 1370, "highest_NQR_line_MHz": 406}, "Ru": {"Vzz_1e21_V_per_m2": 17.6, "asymmetry": 0.1, "isotope": "101Ru", "quadrupole_coupling_size_MHz": 196, "highest_NQR_line_MHz": 58.7}, "Ga": {"Vzz_1e21_V_per_m2": -5.21, "asymmetry": 0.86, "Vzz_axis": "at 37° to its shortest bond (to Ru)", "isotope": "69Ga", "quadrupole_coupling_size_MHz": 21.6, "highest_NQR_line_MHz": 12.0}}}, "structure": {"cell": {"a": 4.38, "b": 7.067, "c": 5.21, "beta": 107.6}, "sites": [["Th", "2e", 0.0436, 0.25, 0.1537], ["Ru", "2e", 0.8623, 0.25, 0.6057], ["Ga", "4f", 0.3986, 0.0564, 0.718]], "relaxed_in": "r²SCAN", "starting_structure": "a calculated one from the Open Quantum Materials Database"}, "ground_state": {"method": "r²SCAN", "program": "dft", "energy_above_hull_meV_per_atom": 13, "magnetic_order": "none"}, "notes_on_the_results": {"notes": ["By Löwdin's projections, Ga's p orbital along the axis of Vzz holds 0.79 electrons, and the two across it 0.70 each on average. These counts move charge from anions to cations, so they compare only between sites with like neighbours, and to about 0.03 electron. In our tests an imbalance of under 0.2 electron followed the gradient poorly.", "At Th and Ru, a coarser mesh of k-points may change the gradient by up to a quarter, or by 0.04 × 10²¹ V/m² where it is small.", "Where the asymmetry is near 1, Vzz's sign and axis say little."]}, "run_times": {"this_property": ["r²SCAN single point with electric field gradients, 2 runs (8 atoms): 27 s (1,152 k-points) and 44 s (2,560 k-points) on 16 vCPUs (Intel Xeon).", "r²SCAN single point (8 atoms, 600 k-points): 31 s on 16 vCPUs (Intel Xeon).", "Together these used 27 vCPU-minutes."]}}